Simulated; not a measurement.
{"step": "RuCl2(CO)* → RuCl2* + CO*", "face": "RuAl(110)", "about": "Part of a network of reactions for the thermal atomic layer deposition of RuAl on itself. The slab was cut from the crystal at rev-vdW-DF2's lattice (a = 2.993 Å), and is 6.3 Å thick, with its lowest 50% of atoms held and Al and Ru outermost. In rev-vdW-DF2 its surface energy is 42% above that of the lowest face that was tried, (100), at chemical potentials midway between those of the film's equilibria with its two neighbouring solids. In rev-vdW-DF2's tests of this slab with Cl, CO and an adatom, a finer k-mesh than the energies' moved an energy of adsorption by up to 0.007 eV (0.4%), a wider cell (where the site was the same) by 0.01 eV (0.6%), and more held layers by 0.05 eV (2.7%), where the percentages are of those energies' mean size. The clean slab has no moment in rev-vdW-DF2, but r²SCAN+rVV10 has a magnetic state that is 1 meV an atom lower, which isn't used.", "method": "Plane-wave PAW DFT in our DFT code. rev-vdW-DF2 made the structures and vibrations, from starts that learned potentials proposed, and r²SCAN+rVV10, optB88-vdW and RPBE are single points on those structures. optB88-vdW is close kin to rev-vdW-DF2, so their agreement shows little, and RPBE has no dispersion, so it binds large fragments too weakly. A star marks what is adsorbed. Each fragment is alone in its cell on a clean face, where a film that grows is crowded and rough. Energies are electronic, with no zero-point energy unless they say so. The slab is Al32Ru32, with its lowest 32 atoms held, in a cell of 1.01 nm² by 22.5 Å, with a dipole correction. Its k-mesh is 2×2 shifted for structures and 3×3 for energies, which are extrapolated from a Gaussian smearing of 0.2 eV. Each energy had a search for lower electronic states. rev-vdW-DF2's also tested for a magnet, and the other methods have spin only where it found one. Wavenumbers are with the slab held still, so by the reduced mass the stretch of a bond to one of its atoms is too low, by up to about half where that atom is much the lighter. Reactants and products are each at their lowest found, and apart, from runs that aren't among those timed here. Atoms count as bonded within 1.22 times the sum of their covalent radii plus 0.1 Å, and hollows of different stacking aren't told apart.", "search": "The learned potential PET-MAD began 18 scans and 40 guesses with the bonds half made, and refined the lowest, which it also tried at 24 other places. Another learned potential climbed from 32 copies of the lowest tops. DFT tried 4 of the lowest paths, and a lower one may exist. Moves between sites and conformers are taken to be faster than the step. One calculator jumped between all these structures, which is the likely cause of any warning on its trajectory's energy.", "known_errors": ["Against 15 barriers of small molecules on Ru, Rh, Ir and NiAl, derived from measurements (three are those of functionals that match molecular beams, one of them RPBE), the mean absolute error was 0.41 eV (46% of the mean size) in rev-vdW-DF2, 0.50 (55%) in r²SCAN+rVV10, 0.35 (39%) in optB88-vdW and 0.16 (18%) in RPBE. On average rev-vdW-DF2 put the 7 from the gas 0.56 eV (77%) too low, the 5 splittings on the surface 0.29 eV (31%) too low and the 3 recombinations 0.28 eV (22%) too high. In rev-vdW-DF2, 29 differences between them of over 0.2 eV (0.87 on average) were 58% off, and 86% had the right sign. So rev-vdW-DF2 missed our pass mark (0.2 eV and 25%, with differences under 50% off and 85% right in sign). RPBE met it. Trends between faces are barely tested. No measured case had a halogen, a precursor or a large ligand, or was on Mo or a silicide.", "In all 26 whole reactions that were checked against tabulated enthalpies (of metal halides, carbonyls and RuO₄), all four methods put the way from the gaseous precursor to the film too far uphill, by a mean 1.6 to 1.9 eV a molecule (47% to 57% of the mean size). Their spread doesn't show this error, and how it's shared among the steps is unknown.", "A random 162 steps were searched again on PET-MAD alone, about three times as hard and from another seed. In rev-vdW-DF2 its top was over 0.1 eV lower (about 14% of a typical barrier) in 24, and that much higher in 11. Only 10 of the lower ones were converged saddles that lead to the products, and those were at most 0.5 eV lower.", "As a test of the program alone, VASP made r²SCAN+rVV10 single points on the same structures for 1099 steps of smaller fragments without spin. Its barriers differed from our DFT code's by a mean 0.004 eV (0.6% of their mean size), and by at most 0.03."], "outcome": "The top is a saddle that was converged on DFT's forces, with a negative curvature along its mode. DFT relaxations from its two sides gave the structures before and after it. Those could stop at 0.05 eV/Å, so either may be a shelf and no true minimum. The saddle's mode hardly changes the reacting Ru–C distance, so it's mainly another motion, such as a turn, a slide or an approach to the slab.", "top_above_the_reactants_eV": {"rev-vdW-DF2": 0.34, "r²SCAN+rVV10": 0.32, "optB88-vdW": 0.33, "RPBE": 0.23, "range": "0.11 eV, 36% of their mean size (0.02 eV without RPBE)"}, "reaction_energy_eV": {"rev-vdW-DF2": -0.17, "r²SCAN+rVV10": -0.09, "optB88-vdW": -0.24, "RPBE": -0.5, "range": "0.41 eV, 164% of their mean size (0.15 eV without RPBE)", "signs": "agree"}, "rates": {"about": "By transition-state theory, at kT/h over the highest in free energy of the top and the two sides, with no tunnelling, diffusion or count of equivalent paths. Where two fragments meet, a constant is per site, and is to be multiplied by both coverages. The adsorbate's atoms vibrate harmonically on a rigid slab, with imaginary modes and those under 50 cm⁻¹ raised to that, which understates the entropy of what is loosely bound.", "°C": [200, 300, 400], "forward": {"rev-vdW-DF2_zero_point_change_to_the_top_eV": 0.0, "rev-vdW-DF2_prefactor_over_the_top_at_300_°C_per_s": "5.7e+12", "log10_rate_constant_per_s": {"rev-vdW-DF2": [9.2, 9.8, 10.3], "r²SCAN+rVV10": [9.4, 10.0, 10.4], "optB88-vdW": [9.2, 9.8, 10.3], "RPBE": [10.3, 10.7, 11.0], "range": [1.1, 0.9, 0.7], "range_without_RPBE": [0.2, 0.2, 0.1]}}, "backward": {"rev-vdW-DF2_zero_point_change_to_the_top_eV": -0.02, "rev-vdW-DF2_prefactor_over_the_top_at_300_°C_per_s": "3.4e+11", "log10_rate_constant_per_s": {"rev-vdW-DF2": [6.2, 7.2, 7.8], "r²SCAN+rVV10": [7.4, 8.1, 8.6], "optB88-vdW": [5.6, 6.6, 7.3], "RPBE": [3.9, 5.2, 6.1], "range": [3.5, 2.9, 2.5], "range_without_RPBE": [1.8, 1.5, 1.3]}}}, "in_rev-vdW-DF2": {"apart": {"RuCl2(CO)*": "Ru to 2 Al and 2 Ru; C to 1 Al and 2 Ru; O to 1 Ru; Cl to 2 Ru; Cl to 1 Ru", "RuCl2*": "Ru to 1 Al and 2 Ru; Cl to 1 Ru; Cl to 1 Al and 1 Ru", "CO*": "C to 1 Ru"}, "along_the_path": {"before": {"eV_against_the_top_on_the_structures_mesh": -0.1, "parting_Ru1–C2_Å": 2.33, "bonded": "Ru to 2 Al and 2 Ru; C to 1 Al and 2 Ru; Cl to 2 Ru (×2)"}, "top": {"eV_against_the_top_on_the_structures_mesh": 0.0, "parting_Ru1–C2_Å": 2.96, "bonded": "Ru to 2 Al and 2 Ru; C to 2 Ru; Cl to 1 Ru; Cl to 2 Ru"}, "after": {"eV_against_the_top_on_the_structures_mesh": 0.0, "parting_Ru1–C2_Å": 3.03, "bonded": "Ru to 2 Al and 2 Ru; C to 1 Al and 2 Ru; Cl to 1 Ru; Cl to 2 Ru"}}, "at_the_top": {"bonds_to_the_slab_Å": {"Ru1–Al(s)": [2.41, 2.51], "Ru1–Ru(s)": [2.69, 2.8], "C2–Ru(s)": [2.01, 2.05], "Cl4–Ru(s)": [2.39], "Cl5–Ru(s)": [2.47, 2.52]}, "own_bonds_Å": {"C2–O3": 1.2, "Ru1–Cl4": 2.33, "Ru1–Cl5": 2.37}, "bader_charge_e": -1.82, "bader_charges_e": {"Ru1": -0.38, "C2": 0.54, "O3": -1.08, "Cl4": -0.45, "Cl5": -0.45}, "work_function_eV": {"clean": 4.91, "with_it": 5.13}, "d_band_centre_of_the_bonded_atoms_when_clean_eV": -0.83, "largest_move_of_a_slab_atom_Å": 0.26, "wavenumbers_cm-1": "21 54 83 113 137 177 191 194 202 252 298 311 359 426 1684", "structure_Å": "Ru1 0.00 0.00 1.85; C2 -2.93 -0.05 1.51; O3 -3.02 -0.14 2.70; Cl4 1.00 -2.04 2.35; Cl5 -0.77 2.22 2.12; Al(s) 0.81 1.13 -0.12; Al(s) -1.04 -1.27 -0.04; Ru(s) 1.60 -1.34 0.15; Ru(s) -1.93 1.19 0.21; Ru(s) -3.63 -1.25 0.05; Ru(s) -0.21 3.54 0.04"}}, "doubts": ["Some of these results are doubtful; see the notes after them."], "notes_on_the_results": {"doubts": ["On a rigid slab the saddle has no imaginary mode, so its lowest one is left out of the rates."]}, "run_times": ["a search for a fragment's poses with the learned potential PET-MAD (69 atoms): 408 s on 16 vCPUs (Intel Xeon).", "a search for a step's saddles with the learned potential PET-MAD (69 atoms): 326 s on 16 vCPUs (AMD EPYC).", "rev-vdW-DF2 search for a saddle and its ends in our DFT code, with the learned potential PET-MAD choosing the steps, 2 runs (69 atoms): 354 to 977 s each on 16 vCPUs (AMD EPYC, Intel Xeon).", "rev-vdW-DF2 relaxation of a slab in our DFT code (64 atoms): 22 s on 16 vCPUs (AMD EPYC).", "rev-vdW-DF2 single point on a slab in our DFT code, with a search for lower electronic states, 3 runs (64 to 69 atoms): 40 to 633 s each on 16 vCPUs (Intel Xeon).", "r²SCAN+rVV10 single point on a slab in our DFT code, with a search for lower electronic states, 2 runs (64 to 69 atoms): 60 to 112 s each on 16 vCPUs (AMD EPYC).", "optB88-vdW single point on a slab in our DFT code, with a search for lower electronic states, 2 runs (64 to 69 atoms): 34 to 61 s each on 16 vCPUs (AMD EPYC, Intel Xeon).", "RPBE single point on a slab in our DFT code, with a search for lower electronic states, 2 runs (64 to 69 atoms): 22 to 43 s each on 16 vCPUs (Intel Xeon).", "searches for saddles and their ends with a learned potential, and not DFT (69 atoms): 31 s on one shared H100.", "rev-vdW-DF2 force constants of an adsorbate by finite differences in our DFT code (69 atoms): 451 s on 16 vCPUs (AMD EPYC)."]}